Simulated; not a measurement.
{"step": "Ir(CH2CHCHCH2)(Cp)* → Ir(cyclo[CCHCHCHCH])(CH2CHCHCH2)* + H*", "covered_by": "CO*, 9 in the cell, or 5.6 a nm²", "abbreviations": {"Cp": "cyclopentadienyl, C5H5"}, "face": "Ir(111)", "about": "Part of a network of reactions for the thermal atomic layer deposition of Ir on itself. The slab was cut from the crystal at rev-vdW-DF2's lattice (a = 3.859 Å), and is 11.1 Å thick, with its lowest 67% of atoms held. In rev-vdW-DF2's tests of this slab with Cl, CO and an adatom, a finer k-mesh than the energies' moved an energy of adsorption by up to 0.02 eV (1.0%), a wider cell (where the site was the same) by 0.05 eV (2.3%), and more held layers by 0.06 eV (2.9%), where the percentages are of those energies' mean size.", "method": "Plane-wave PAW DFT in our DFT code. rev-vdW-DF2 made the structures and vibrations, from starts that learned potentials proposed, and r²SCAN+rVV10, optB88-vdW and RPBE are single points on those structures. optB88-vdW is close kin to rev-vdW-DF2, so their agreement shows little. RPBE has no dispersion, so it binds large fragments too weakly, to the slab and to each other. A star marks what is adsorbed. Energies are electronic, with no zero-point energy unless they say so. PET-MAD ran with D3 dispersion. The slab is Ir150, with its lowest 100 atoms held, in a cell of 1.61 nm² by 30 Å, with a dipole correction. Its k-mesh is 2×2 shifted for structures and 3×3 shifted for energies, which are extrapolated from a Gaussian smearing of 0.2 eV. Each energy had a search for lower electronic states. rev-vdW-DF2's also tested for a magnet, and the other methods have spin only where it found one. In a bond or a structure the slab's atoms are marked (s) and the layer's (l), and z is from the slab's highest atom under the layer alone. Atoms count as bonded within 1.22 times the sum of their covalent radii plus 0.1 Å, and hollows of different stacking aren't told apart. Wavenumbers are with the slab held still, so by the reduced mass the stretch of a bond to one of its atoms is too low, by up to about half where that atom is much the lighter. The layer is held still too, so the stretch of a heavy atom's bond to one of its light atoms can be several times too low. The layer's copies are spectators, and whatever the equation names is added to them. Every structure has that same count, which stay whole on the slab but are arranged anew, and its energy is taken against the layer alone, as its own search arranged it, which needn't be the lowest way. What is added can squeeze the spectators into the rest of a small cell, which can cost more than on a wide face at this coverage. Only a metal atom that is added, bare or in a complex, may bond to spectators, and not if one of its ligands is their like. Any other bond to one counts as another species, and so as another step. Whether such a layer would form, or last at a process's temperature, isn't tested here. Each reactant and product is at its lowest found, in a cell of its own with the whole layer. But Ir(CH2CHCHCH2)(Cp)* was sought by landing the free molecule, so a lower form may lie behind a barrier. A path may pass through such a form, and the values still count from the given one.", "the_layer_alone_in_rev-vdW-DF2": {"copies_by_their_bonds": {"C to 1 Ir": 9}}, "search": "The learned potential PET-MAD began 18 scans and 40 guesses with the bonds half made, tried tops in 64 further arrangements of the spectators, and refined the lowest. DFT tried 3 of its lowest paths, and a lower one may exist. Moves between sites, of the spectators too, are taken to be faster than the step.", "known_errors": ["Against 15 barriers of small molecules on Ru, Rh, Ir and NiAl, derived from measurements (three are those of functionals that match molecular beams, one of them RPBE), the mean absolute error was 0.41 eV (46% of the mean size) in rev-vdW-DF2, 0.50 (55%) in r²SCAN+rVV10, 0.35 (39%) in optB88-vdW and 0.16 (18%) in RPBE. On average rev-vdW-DF2 put the 7 from the gas 0.56 eV (77%) too low, the 5 splittings on the surface 0.29 eV (31%) too low and the 3 recombinations 0.28 eV (22%) too high. In rev-vdW-DF2, 29 differences between them of over 0.2 eV (0.87 on average) were 58% off, and 86% had the right sign. So rev-vdW-DF2 missed our pass mark (0.2 eV and 25%, with differences under 50% off and 85% right in sign). RPBE met it. Trends between faces are barely tested. No measured case had a halogen, a precursor or a large ligand, or was on Mo or a silicide.", "In all 26 whole reactions that were checked against tabulated enthalpies (of metal halides, carbonyls and RuO₄), all four methods put the way from the gaseous precursor to the film too far uphill, by a mean 1.6 to 1.9 eV a molecule (47% to 57% of the mean size). Their spread doesn't show this error, and how it's shared among the steps is unknown.", "That check is of clean faces. Among spectators only two values were checked, water's binding among O on Ru and CO's barrier to burning among O on Rh (with 0.44 of a layer, against the measured 0.5), and the mean absolute error was 0.18 eV (20% of the mean size) in rev-vdW-DF2, 0.33 (37%) in r²SCAN+rVV10, 0.18 (21%) in optB88-vdW and 0.27 (30%) in RPBE. These are too few for a pass.", "A lower arrangement may exist. A fragment that is no step's reactant has seldom had such a start.", "Of 161 random states and tops on covered faces, a search twice as long from another seed found one lower by over 0.1 eV for 29 (18%), by 1.12 eV at most, and only a higher one for 25. It found one for 1 of the 2 that had none.", "In 14 random cases with no spin in the narrower cells, VASP's r²SCAN+rVV10 gave the saddles' heights over their two ends within 0.008 eV of this program's on average (1.0% of their mean size), and 0.04 eV at worst."], "outcome": "The top is a saddle that was converged on DFT's forces, with a negative curvature along its mode. DFT relaxations from its two sides gave the structures before and after it. Those could stop at 0.05 eV/Å, so either may be a shelf and no true minimum.", "top_above_the_reactants_eV": {"covered": {"rev-vdW-DF2": 0.29, "r²SCAN+rVV10": 0.27, "optB88-vdW": 0.35, "RPBE": 0.58, "range": "0.31 eV, 83% of their mean size (0.08 eV without RPBE)"}}, "top_above_the_free_molecule_eV": {"covered": {"rev-vdW-DF2": -0.73, "r²SCAN+rVV10": -1.04, "optB88-vdW": -0.84, "RPBE": 1.18, "range": "2.22 eV, 234% of their mean size (0.31 eV without RPBE)", "signs": "differ, but only by RPBE's"}}, "rates": {"about": "By transition-state theory, at kT/h over the highest in free energy of the top and the two sides, with no tunnelling, diffusion or count of equivalent paths. Where two fragments meet, a constant is per site, and is to be multiplied by both coverages. The adsorbate's atoms vibrate harmonically on a rigid slab, with imaginary modes and those under 50 cm⁻¹ raised to that, which understates the entropy of what is loosely bound. They leave out the layer's own vibrations and the entropy of its arrangements. The products apart have no energy here, so no rise to them is counted.", "°C": [200, 300, 400], "forward": {"rev-vdW-DF2_zero_point_change_to_the_top_eV": -0.14, "rev-vdW-DF2_prefactor_over_the_top_at_300_°C_per_s": "4.8e+12", "log10_rate_constant_per_s": {"rev-vdW-DF2": [11.0, 11.4, 11.6], "r²SCAN+rVV10": [11.3, 11.6, 11.8], "optB88-vdW": [10.4, 10.8, 11.1], "RPBE": [8.0, 8.8, 9.5], "range": [3.3, 2.8, 2.3], "range_without_RPBE": [0.9, 0.8, 0.7]}}, "from_the_gas": {"about": "Of an ideal gas that is trapped at every collision, and then either leaves or takes this step, on 15 sites a nm². It assumes a free way to where the path begins, which may be a ready hole in the layer, so the real chance may be orders of magnitude lower.", "collisions_per_site_and_s_at_10_Pa": [4600.0, 4200.0, 3800.0], "log10_chance_per_collision_if_the_way_in_is_free": {"rev-vdW-DF2": [0.0, 0.0, 0.0], "r²SCAN+rVV10": [0.0, 0.0, 0.0], "optB88-vdW": [0.0, 0.0, 0.0], "RPBE": [-17.0, -14.8, -13.3], "range": [17.0, 14.8, 13.3], "range_without_RPBE": [0.0, 0.0, 0.0]}}}, "in_rev-vdW-DF2": {"apart": {"Ir(CH2CHCHCH2)(Cp)*": "C to 1 Ir", "H*": "H to 1 Ir"}, "along_the_path": {"before": {"eV_against_the_top_on_the_structures_mesh": -0.01, "parting_C14–H15_Å": 1.24, "bonded": "C to 1 Ir"}, "top": {"eV_against_the_top_on_the_structures_mesh": 0.0, "parting_C14–H15_Å": 1.37, "bonded": "C to 1 Ir"}, "after": {"eV_against_the_top_on_the_structures_mesh": -0.75, "parting_C14–H15_Å": 2.57, "bonded": "C to 1 Ir; H to 1 Ir"}}, "at_the_top": {"bonds_to_the_slab_Å": {"C14–Ir(s)": [2.08]}, "own_bonds_Å": {"Ir1–C2": 2.14, "Ir1–C5": 2.15, "C2–C5": 1.44, "Ir1–C7": 2.16, "C5–C7": 1.43, "Ir1–C9": 2.16, "C7–C9": 1.44, "Ir1–C12": 2.26, "Ir1–C14": 2.28, "C12–C14": 1.47, "Ir1–H15": 1.83, "C14–H15": 1.37, "Ir1–C16": 2.2, "C14–C16": 1.48, "Ir1–C18": 2.23, "C16–C18": 1.42, "Ir1–C20": 2.23, "C12–C20": 1.42, "C18–C20": 1.45}, "bader_charge_e": 0.42, "bader_charges_e": {"Ir1": 0.56, "C2": -0.1, "C5": -0.08, "C7": -0.08, "C9": -0.1, "C12": -0.08, "C14": -0.17, "C16": -0.1, "C18": -0.08, "C20": -0.08}, "work_function_eV": {"the_layer_alone": 6.1, "with_it": 4.97}, "wavenumbers_cm-1": "263i 27 35 42 49 81 131 160 208 217 311 335 353 400 415 444 476 484 557 607 666 733 794 801 812 821 825 848 883 901 902 931 936 962 976 979 1022 1027 1035 1048 1087 1127 1150 1180 1250 1314 1352 1356 1394 1413 1434 1446 1457 3018 3019 3030 3096 3102 3108 3141 3147 3158 3164", "to_the_nearest_spectators_Å": ["H6–O(l) 2.54", "H13–C(l) 2.70", "H17–C(l) 2.71"], "structure_Å": "Ir1 0.00 0.00 3.74; C2 0.21 1.17 5.52; H3 -0.68 1.11 6.15; H4 1.15 1.07 6.06; C5 0.22 2.05 4.37; H6 1.07 2.66 4.08; C7 -0.93 1.94 3.53; H8 -0.93 2.42 2.54; C9 -1.93 0.97 3.88; H10 -2.31 0.90 4.90; H11 -2.67 0.72 3.11; C12 1.77 -1.10 2.87; H13 2.68 -0.60 2.56; C14 0.61 -1.33 1.99; H15 0.10 -0.06 1.91; C16 -0.38 -1.99 2.87; H17 -1.38 -2.27 2.55; C18 0.16 -2.18 4.16; H19 -0.33 -2.68 4.99; C20 1.49 -1.60 4.16; H21 2.17 -1.57 5.01; Ir(s) 0.60 -1.34 -0.10; O(l) 3.13 3.65 2.98; C(l) 4.82 0.88 1.83; C(l) -3.42 -3.91 1.82"}}, "notes": ["In RPBE the reactant lies above the free molecule at this structure, so barriers and rates from that state mean little there."], "doubts": ["The barrier to getting through the layer from the gas has no estimate here, and may be what limits this step."], "run_times": ["a search for a fragment's layers with the learned potential PET-MAD (212 atoms): 5,103 s on 16 vCPUs (AMD EPYC).", "anneals by molecular dynamics, and relaxations with a learned potential, and not DFT (168 atoms): 141 s on one shared H100.", "relaxations with a learned potential, and not DFT (168 atoms): 1 s on one shared H100.", "rev-vdW-DF2 relaxation of a slab in our DFT code, 4 runs (168 atoms): 200 to 463 s each on 16 vCPUs (AMD EPYC, Intel Xeon).", "a run of our DFT code that needed more memory, 3 runs (168 to 189 atoms): 333 to 694 s each on 16 vCPUs (AMD EPYC, Intel Xeon).", "rev-vdW-DF2 single point on a slab in our DFT code, with a search for lower electronic states, 3 runs (168 to 189 atoms): 722 to 1,028 s each on 32 vCPUs (AMD EPYC, Intel Xeon).", "a search for a fragment's poses with the learned potential PET-MAD (171 atoms): 1,483 s on 16 vCPUs (Intel Xeon).", "a search for a step's saddles with the learned potential PET-MAD, 2 runs (171 to 189 atoms): 2,707 to 3,348 s each on 16 vCPUs (Intel Xeon).", "a search for a fragment's poses among spectators with the learned potential PET-MAD (189 atoms): 693 s on 16 vCPUs (Intel Xeon).", "rev-vdW-DF2 search for a saddle and its ends in our DFT code, with the learned potential PET-MAD choosing the steps (189 atoms): 6,783 s on 16 vCPUs (Intel Xeon).", "r²SCAN+rVV10 single point on a slab in our DFT code, with a search for lower electronic states, 2 runs (168 to 189 atoms): 827 to 980 s each on 16 vCPUs (AMD EPYC, Intel Xeon).", "optB88-vdW single point on a slab in our DFT code, with a search for lower electronic states, 2 runs (168 to 189 atoms): 249 to 270 s each on 16 vCPUs (AMD EPYC).", "RPBE single point on a slab in our DFT code, with a search for lower electronic states, 2 runs (168 to 189 atoms): 236 to 408 s each on 16 vCPUs (AMD EPYC, Intel Xeon).", "rev-vdW-DF2 single point on a slab in our DFT code, with a search for lower electronic states (168 atoms): 275 s on 16 vCPUs (Intel Xeon).", "rev-vdW-DF2 force constants of an adsorbate by finite differences in our DFT code, 4 runs (189 atoms): 1,679 to 2,927 s each on 16 vCPUs (AMD EPYC, Intel Xeon)."]}